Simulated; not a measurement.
{"material": "amorphous SiO₂/largely crystalline HfO₂ with an oxide layer of 50% Ra and 50% Zr, at 10.9×10¹⁴ cations/cm²", "family": "thinner and thicker dipole layers between amorphous silica and largely crystalline hafnia", "design": {"dopant": "Ra", "codopant": "Zr", "share": 50, "cations": 12}, "added_cations_1e14_per_cm2": {"Ra": 5.44, "Zr": 5.44}, "method": "Learned potentials made this structure. NEP89 quenched the two films, and PET-MAD relaxed them, and then, with every mass set to 25 u, melted the middle of the stack at 5000 K, held it at 3200 K for 4.5 ps, cooled it to 1400 K in 9 ps and then to 100 K, and relaxed it. r²SCAN at 500 eV (PAW, Γ point, dipole correction) then relaxed it for up to 12 steps, towards 0.12 eV/Å. Atoms tagged 0 stayed where the potentials put them, and those tagged 2 moved as one body. The undoped stacks' and crystalline oxides' values were calculated beforehand in the DFT code, with the same PAW files. A threshold shift is the vacuum step of a blank, which is the same stack with a layer of HfO₂, less this stack's. The blank's layer has as many cations as this one. What HSE06 adds to the blank is taken from a blank with eight. No cell was tested for whether bonds still join the silica to the hafnia.", "check_against_measurements": "At this dose the method failed its check. With La, Al and Y, mean shifts from the blank were 0.37 V off, where predicting no shift gives 0.29, though the three came out in the measured order. From the stack with no layer, which wasn't the check's zero, they were 0.20 V off. The measured values were interpolated or scaled from other doses, and the other elements and quantities are unchecked at this one. No measured shift was compared for Ra. No measured shift was compared for Zr.", "limits": "There is no silicon channel, gate metal or fixed charge, and the layer was put at the interface by hand. The potentials have no explicit long-range electrostatics. PET-MAD's energies favour large dipoles more than r²SCAN's do, so it probably exaggerates differences between layers. The slab's free faces can set its gap. The melt's height is fixed by an assumed volume for each oxide, which the added thickness mostly repeats.", "note": "This is one small glass. Its step scatters from glass to glass by 0.6 to 1.2 V, depending on the layer, so only the mean of many is a prediction. A state's shares are as the DFT code divides it among the atoms, and another division would give other shares.", "zero_of_the_shifts": "The blank only adds HfO₂ to HfO₂, which should shift nothing, yet its vacuum step lies 0.41 ± 0.05 V from that of the stack with no layer, for an unknown cause. So the zero of these shifts is unsure by about that much, and those from the blank were mostly more negative than the measured ones.", "threshold_shift_of_all_cells_V": {"mean": -0.946, "standard_error": 0.072, "cells": 127, "mean_from_the_stack_with_no_layer": -0.534}, "r2SCAN": {"vacuum_step_hafnia_less_silica_eV": -0.461, "slab_gap_eV": 4.233, "highest_filled_state_shares": {"O": 0.93, "Si": 0.0, "Hf": 0.04, "Zr": 0.0, "Ra": 0.02}, "lowest_empty_state_shares": {"O": 0.58, "Si": 0.03, "Hf": 0.11, "Zr": 0.03, "Ra": 0.25}, "threshold_shift_V": -0.651, "largest_force_left_eV_per_angstrom": 0.812, "dopants": {"Ra": {"effective_coordination_number": 7.29, "oxygen_bond_angstrom": 2.866, "share_of_its_oxygens_on_Si": 0.34, "share_of_its_oxygens_on_Hf": 0.46}, "Zr": {"effective_coordination_number": 4.9, "oxygen_bond_angstrom": 2.049, "share_of_its_oxygens_on_Si": 0.38, "share_of_its_oxygens_on_Hf": 0.24}}, "Si_O_Si_bridges": 43, "oxygens_on_one_Si": 10, "O_O_bonds": 0}, "structure_from_the_learned_potentials": {"cell_angstrom": [10.5, 10.5, 31.0], "elements": "O O O Si O Si Si Si O O O O O O Si O Si Si O O O O O O Si O Si O O Si Si Si O Si O O O Si Si O O O O O O O O Si O O O Si O Si O O O O O O Si O Si O Si O Si O Si O Si O O O O O O O Hf O O O O O O Hf Hf Hf O Hf O Hf O O Hf O O O O O O O O O O Hf O O Hf O O O O Hf O Hf Hf O O O O Hf O Hf O O Hf O O O Hf Hf O O Hf Hf Hf Hf O Hf Hf O O Hf O Zr Ra O Ra Ra O O Ra Zr O O O O O Zr O Ra O Zr Zr O Ra Zr O O O O O O", "tags": "101000111111111001111000110001010101111100111011101011100000001001110000112112112122122211111222121211211222112211112222212112211111212222212221111111111111111111111111111111", "positions_angstrom": [[5.639, 7.428, 11.973], [4.009, 0.845, 5.796], [0.719, 1.045, 14.264], [4.506, 9.771, 5.911], [3.148, 3.468, 6.264], [2.521, 4.906, 6.86], [3.582, 4.937, 9.77], [8.337, 3.042, 9.039], [5.103, 10.38, 12.445], [8.956, 2.992, 10.54], [9.685, 8.217, 13.037], [7.572, 3.637, 14.764], [2.938, 3.913, 14.758], [10.288, 0.048, 11.97], [9.053, 2.868, 14.716], [4.399, 2.02, 8.156], [7.486, 9.611, 6.102], [5.066, 2.496, 9.51], [2.43, 1.176, 12.083], [4.823, 1.344, 10.639], [7.648, 9.533, 12.144], [7.993, 0.663, 5.961], [10.472, 0.589, 6.346], [8.596, 8.468, 5.688], [6.435, 10.345, 11.388], [4.93, 5.574, 10.348], [9.773, 7.464, 6.244], [3.448, 8.718, 5.2], [9.188, 4.302, 8.374], [4.071, 1.18, 12.09], [3.411, 1.947, 6.859], [8.1, 2.586, 11.836], [0.634, 7.739, 5.355], [1.159, 0.334, 12.869], [2.069, 1.305, 7.517], [3.552, 7.787, 10.493], [8.707, 1.566, 15.612], [9.258, 9.245, 11.864], [4.401, 3.385, 14.467], [6.648, 2.973, 9.232], [2.666, 6.396, 6.152], [0.243, 10.16, 8.741], [9.238, 8.728, 10.309], [3.883, 3.422, 10.147], [5.065, 2.654, 15.726], [9.349, 5.873, 6.171], [6.065, 9.732, 9.934], [2.145, 7.091, 10.905], [1.075, 7.846, 9.991], [8.902, 1.745, 8.24], [7.187, 1.311, 11.525], [9.834, 4.478, 6.885], [2.235, 5.48, 10.488], [6.932, 4.559, 13.592], [4.493, 2.284, 13.202], [1.863, 9.152, 7.04], [10.144, 7.732, 7.821], [6.03, 9.548, 5.33], [9.42, 3.087, 6.08], [0.948, 4.583, 7.034], [9.185, 1.55, 6.639], [3.348, 5.159, 8.217], [5.085, 7.175, 10.473], [7.209, 9.273, 7.665], [2.166, 7.961, 5.926], [5.31, 4.67, 13.815], [10.409, 8.613, 9.179], [9.12, 2.464, 13.097], [1.078, 0.036, 7.401], [4.611, 9.432, 7.509], [5.838, 8.989, 8.463], [5.655, 7.423, 8.852], [0.949, 2.571, 20.04], [0.936, 5.976, 20.182], [1.865, 4.309, 25.748], [4.714, 7.766, 18.376], [8.5, 8.056, 21.31], [4.304, 0.8, 25.798], [10.224, 0.965, 20.079], [8.864, 5.978, 20.064], [1.9, 2.562, 23.791], [8.566, 4.234, 21.804], [1.864, 0.808, 25.744], [7.117, 7.803, 25.748], [3.58, 2.636, 20.116], [5.742, 4.303, 24.274], [0.494, 4.305, 24.272], [8.41, 6.052, 25.372], [8.872, 2.593, 19.902], [7.465, 2.493, 21.573], [0.74, 0.857, 22.031], [2.226, 6.007, 21.724], [3.654, 7.791, 14.664], [4.307, 4.302, 25.798], [5.742, 0.801, 24.276], [9.555, 0.804, 25.8], [5.4, 6.136, 16.03], [1.902, 9.553, 23.79], [6.074, 0.847, 22.107], [9.558, 4.304, 25.798], [10.206, 4.433, 18.205], [0.752, 7.768, 22.116], [9.873, 2.556, 23.982], [6.088, 9.537, 20.103], [8.591, 6.322, 16.427], [8.408, 9.551, 25.374], [9.878, 9.557, 23.984], [4.625, 2.551, 23.985], [7.251, 9.605, 21.728], [0.779, 4.256, 22.091], [7.152, 6.054, 23.789], [9.876, 6.054, 23.979], [3.275, 7.774, 21.972], [4.768, 4.304, 20.459], [6.054, 7.783, 22.14], [10.081, 4.29, 20.314], [8.407, 2.553, 25.375], [4.627, 9.55, 23.982], [7.153, 9.548, 23.791], [7.117, 4.306, 25.745], [1.866, 7.802, 25.742], [4.681, 0.817, 20.187], [1.903, 6.05, 23.786], [10.219, 7.59, 20.31], [10.301, 7.631, 18.264], [4.627, 6.051, 23.982], [0.491, 0.807, 24.275], [3.282, 0.802, 21.806], [3.608, 6.047, 20.1], [6.075, 4.304, 22.08], [2.105, 9.572, 21.717], [2.2, 2.554, 21.694], [9.558, 7.802, 25.795], [8.567, 0.57, 21.278], [0.494, 7.803, 24.27], [5.745, 7.801, 24.275], [3.158, 6.051, 25.37], [3.157, 2.553, 25.373], [4.307, 7.801, 25.799], [7.47, 6.008, 21.627], [3.158, 9.55, 25.372], [7.15, 2.552, 23.792], [7.114, 0.802, 25.745], [4.734, 7.773, 20.521], [8.85, 9.233, 15.828], [5.396, 7.036, 14.109], [1.136, 4.247, 13.021], [10.217, 3.808, 15.203], [2.419, 9.122, 17.93], [6.287, 0.388, 14.936], [7.136, 3.84, 12.173], [3.345, 4.302, 21.964], [7.358, 8.052, 17.935], [4.141, 6.062, 17.516], [6.696, 8.276, 14.856], [2.182, 6.139, 17.116], [0.234, 6.687, 14.992], [1.183, 9.295, 15.702], [4.731, 4.337, 18.316], [1.721, 7.943, 14.237], [6.127, 2.561, 20.076], [7.321, 3.575, 17.659], [3.526, 9.466, 20.222], [10.233, 0.124, 16.012], [8.725, 7.43, 14.728], [10.448, 0.605, 17.963], [2.728, 2.702, 17.434], [0.074, 6.002, 17.08], [4.266, 0.73, 18.261], [6.151, 6.078, 20.134], [1.927, 9.453, 13.012], [0.656, 9.529, 20.166], [7.487, 6.048, 13.695], [1.803, 6.856, 12.46]]}, "structure_after_r2SCAN": {"cell_angstrom": [10.5, 10.5, 31.0], "elements": "O O O Si O Si Si Si O O O O O O Si O Si Si O O O O O O Si O Si O O Si Si Si O Si O O O Si Si O O O O O O O O Si O O O Si O Si O O O O O O Si O Si O Si O Si O Si O Si O O O O O O O Hf O O O O O O Hf Hf Hf O Hf O Hf O O Hf O O O O O O O O O O Hf O O Hf O O O O Hf O Hf Hf O O O O Hf O Hf O O Hf O O O Hf Hf O O Hf Hf Hf Hf O Hf Hf O O Hf O Zr Ra O Ra Ra O O Ra Zr O O O O O Zr O Ra O Zr Zr O Ra Zr O O O O O O", "tags": "101000111111111001111000110001010101111100111011101011100000001001110000112112112122122211111222121211211222112211112222212112211111212222212221111111111111111111111111111111", "positions_angstrom": [[5.579, 7.523, 11.874], [4.009, 0.845, 5.796], [0.825, 0.932, 14.065], [4.506, 9.771, 5.911], [3.148, 3.468, 6.264], [2.521, 4.906, 6.86], [3.56, 4.912, 9.766], [8.361, 3.043, 9.039], [5.17, 10.477, 12.496], [9.094, 2.919, 10.47], [9.72, 8.146, 12.853], [7.795, 3.764, 14.557], [3.255, 4.181, 14.909], [10.349, -0.063, 11.814], [9.163, 2.837, 14.586], [4.399, 2.02, 8.156], [7.486, 9.611, 6.102], [5.101, 2.509, 9.495], [2.463, 0.988, 11.88], [4.911, 1.361, 10.619], [7.658, 9.488, 12.118], [7.993, 0.663, 5.961], [10.472, 0.589, 6.346], [8.596, 8.468, 5.688], [6.461, 10.34, 11.402], [4.891, 5.571, 10.357], [9.773, 7.464, 6.244], [3.448, 8.718, 5.2], [9.188, 4.302, 8.374], [4.089, 1.17, 12.028], [3.411, 1.947, 6.859], [8.235, 2.494, 11.756], [0.634, 7.739, 5.355], [1.242, 0.143, 12.703], [2.069, 1.305, 7.517], [3.478, 7.731, 10.35], [8.736, 1.564, 15.487], [9.236, 9.207, 11.754], [4.558, 3.43, 14.313], [6.674, 2.997, 9.192], [2.666, 6.396, 6.152], [0.243, 10.16, 8.741], [9.13, 8.722, 10.19], [3.885, 3.402, 10.128], [5.391, 2.586, 15.361], [9.349, 5.873, 6.171], [6.036, 9.724, 9.935], [2.108, 7.019, 10.857], [0.979, 7.814, 10.047], [8.902, 1.745, 8.24], [7.31, 1.251, 11.386], [9.834, 4.478, 6.885], [2.162, 5.414, 10.39], [7.07, 4.572, 13.366], [4.169, 2.435, 13.033], [1.863, 9.152, 7.04], [10.144, 7.732, 7.821], [6.03, 9.548, 5.33], [9.42, 3.087, 6.08], [0.948, 4.583, 7.034], [9.185, 1.55, 6.639], [3.348, 5.159, 8.217], [5.027, 7.18, 10.412], [7.209, 9.273, 7.665], [2.166, 7.961, 5.926], [5.439, 4.636, 13.52], [10.382, 8.613, 9.176], [9.277, 2.401, 12.986], [1.078, 0.036, 7.401], [4.611, 9.432, 7.509], [5.838, 8.989, 8.463], [5.655, 7.423, 8.852], [1.047, 2.319, 19.676], [1.017, 5.72, 19.801], [1.978, 4.04, 25.342], [4.678, 7.424, 17.962], [8.547, 7.801, 20.847], [4.417, 0.531, 25.392], [10.315, 0.715, 19.742], [8.936, 5.698, 19.668], [2.013, 2.293, 23.385], [8.634, 3.977, 21.421], [1.977, 0.54, 25.338], [7.23, 7.534, 25.342], [3.658, 2.359, 19.695], [5.855, 4.034, 23.868], [0.606, 4.036, 23.866], [8.523, 5.783, 24.966], [8.971, 2.327, 19.557], [7.533, 2.237, 21.134], [0.826, 0.607, 21.656], [2.304, 5.748, 21.337], [3.719, 7.526, 14.791], [4.42, 4.033, 25.392], [5.854, 0.532, 23.869], [9.667, 0.536, 25.394], [5.732, 5.882, 15.735], [2.015, 9.284, 23.384], [6.154, 0.587, 21.689], [9.67, 4.035, 25.392], [10.354, 4.164, 17.866], [0.832, 7.492, 21.733], [9.986, 2.288, 23.576], [6.182, 9.276, 19.664], [8.633, 6.123, 16.1], [8.521, 9.282, 24.968], [9.991, 9.288, 23.578], [4.738, 2.282, 23.579], [7.309, 9.333, 21.309], [0.868, 3.998, 21.707], [7.265, 5.785, 23.383], [9.989, 5.785, 23.573], [3.351, 7.542, 21.588], [4.818, 4.049, 20.011], [6.12, 7.508, 21.721], [10.162, 4.026, 19.934], [8.52, 2.285, 24.969], [4.739, 9.282, 23.576], [7.266, 9.279, 23.385], [7.229, 4.037, 25.339], [1.979, 7.533, 25.336], [4.774, 0.558, 19.745], [2.015, 5.781, 23.38], [10.296, 7.329, 19.912], [10.325, 7.392, 17.908], [4.74, 5.782, 23.576], [0.604, 0.538, 23.869], [3.371, 0.545, 21.409], [3.684, 5.794, 19.821], [6.148, 4.049, 21.657], [2.209, 9.31, 21.316], [2.313, 2.293, 21.3], [9.671, 7.533, 25.388], [8.63, 0.275, 20.857], [0.606, 7.534, 23.864], [5.858, 7.532, 23.869], [3.27, 5.782, 24.964], [3.269, 2.284, 24.967], [4.419, 7.532, 25.392], [7.527, 5.736, 21.202], [3.271, 9.281, 24.966], [7.263, 2.283, 23.386], [7.226, 0.533, 25.339], [4.774, 7.51, 20.089], [8.846, 9.157, 15.674], [5.47, 6.975, 13.936], [1.423, 3.921, 12.896], [10.41, 3.684, 15.071], [2.4, 8.877, 17.592], [6.117, 0.153, 15.578], [7.272, 3.767, 12.002], [3.435, 4.018, 21.567], [7.394, 7.685, 17.723], [4.124, 5.852, 16.862], [6.714, 8.21, 14.691], [2.121, 6.063, 16.676], [0.204, 6.554, 14.687], [1.123, 9.16, 15.429], [4.62, 4.224, 17.9], [1.794, 7.736, 14.17], [6.214, 2.329, 19.632], [7.304, 3.748, 17.279], [3.627, 9.228, 19.83], [10.228, 0.041, 15.751], [8.739, 7.402, 14.512], [10.636, 0.446, 17.674], [2.467, 2.596, 17.22], [0.097, 5.751, 16.694], [4.446, 0.452, 17.817], [6.246, 5.79, 19.676], [1.994, 9.254, 12.891], [0.747, 9.264, 19.814], [7.534, 6.095, 13.351], [1.94, 6.684, 12.412]]}, "run_times": ["melt and quench of 2 cells with the learned potential PET-MAD, 64 runs (174 atoms): 2,303 to 6,166 s each on 4 vCPUs (AMD EPYC, Intel Xeon).", "r²SCAN relaxation, 127 runs (174 atoms): 258 to 2,136 s each on 16 vCPUs (AMD EPYC, Intel Xeon).", "HSE06 single point, 4 runs (174 atoms): 678 to 1,135 s each on 16 vCPUs (AMD EPYC)."]}